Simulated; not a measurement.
{"formula": "CsIrTeO6", "space_group": "Imma", "property": "refractive index and optical absorption", "method": {"name": "r²SCAN by independent particles, moved to HSE06's gap, without excitons, local fields, phonons or spin–orbit coupling", "program": "The DFT code (and the DFT code for the ground state's spin–orbit coupling)", "known_error": "We have no test on magnets, and in our tests on 54 other crystals with direct gaps over 1.2 eV, it missed the refractive index measured below the gap by 3% on average."}, "notes": ["Spin–orbit coupling, which is left out, may change the gap and this spectrum.", "The onsets share the error of HSE06's gap. In our one test on a magnet of a 4d or 5d metal HSE06's gap was about 2 eV wider than the measured one, and in 44 magnetic insulators of 3d metals it missed by 0.7 eV on average.", "The remaining notes are on the crystal's structure and ground state.", "The magnetic orders were compared without spin–orbit coupling, which is strong on Ir, and can change which is lowest.", "r²SCAN can choose the wrong magnetic order, or give one to a crystal that really has none."], "caution": "Some of these results are doubtful; see the notes after them.", "values": {"refractive_index_at_long_wavelengths": 2.66, "electronic_permittivity": 7.26, "refractive_index_at_589_nm": 2.69, "refractive_index_at_589_nm_by_polarisation": {"along a": 3.6, "along b": 2.2, "along c": 2.27}, "birefringence_at_long_wavelengths": 0.943, "birefringence_at_589_nm": 1.408, "abbe_number": null, "onset_of_direct_absorption_at_1_per_μm_eV": 1.42, "onset_above_band_gap_eV": 0.14, "onset_of_direct_absorption_at_10_per_μm_eV": 1.73, "direct_absorption_at_589_nm_per_μm": 44, "efficiency_of_an_ideal_solar_cell_0.5_μm_thick_by_direct_absorption_percent": 29.0}, "structure": {"cell": {"a": 7.121, "b": 7.274, "c": 10.141}, "sites": [["Cs", "4e", 0, 0.25, 0.6238], ["Ir", "4c", 0.25, 0.25, 0.25], ["Te", "4a", 0, 0, 0], ["O", "4e", 0, 0.25, 0.3165], ["O", "4e", 0, 0.25, 0.9309], ["O", "16j", 0.1975, 0.0496, 0.1244]], "relaxed_in": "r²SCAN", "starting_structure": "a calculated one from the Alexandria database"}, "ground_state": {"method": "r²SCAN", "program": "The DFT code, and the DFT code for spin–orbit coupling, in r²SCAN's locally collinear form", "energy_above_hull_meV_per_atom": 3, "magnetic_order": "antiferromagnetic"}, "notes_on_the_results": {"notes": ["Every transition is moved up by 1.08 eV, which makes the least direct gap 1.36 eV, as in HSE06. The band gap in HSE06 is 1.28 eV, and without phonons nothing is absorbed between the two.", "The transition across r²SCAN's least direct gap is forbidden or nearly so: its Kane energy 2|p|²/m is under 0.01 eV. No transition at that point up to 3.0 eV higher has a mean Kane energy of 1 eV.", "Some polarisation reaches 1 per μm at 1.41 eV, and at 1.52 eV all of them do, a spread of 0.10 eV. By axis, it is first reached at 1.42 eV along a, 1.52 eV along b and 1.41 eV along c.", "Up to 8 eV, the mean ε₂, smoothed by 0.1 eV, has peaks of 14 at 2.0 eV, 4.6 at 3.9 eV and 3.4 at 5.8 eV.", "Light of 589 nm lies above the direct gap, so the index there is the real part of a complex one, which we haven't tested and which can change fast with the wavelength. The mean index doesn't rise from 656 nm to 486, where it is 3.52 and 1.55, so it has no Abbe number.", "The mean indices, the absorption, its onsets and the efficiency are from n and k averaged over the three principal polarisations, whose permittivities are the eigenvalues of the complex tensor. The electronic permittivity is the mean of those eigenvalues in the static limit, and so needn't be the mean index squared. At 589 nm the three polarisations have indices of 2.20, 2.27 and 3.60, and coefficients 4πk/λ of 9.9, 25 and 98 per μm. Where the polarisations differ much, a real film or powder can be far from their mean, depending on its grains' size and orientation. Strong transitions at lower photon energies push at least one polarisation's ε₁ near or below zero there. Local fields and those transitions' lifetimes would move and weaken that resonance, so the values at this wavelength are only rough.", "Sunlight (AM1.5G) offers 36.2 mA/cm² above the band gap of 1.28 eV, of which a film 500 nm thick on a mirror, with no reflection at its front, absorbs 31.9 by direct transitions. With only the radiative loss of a perfect absorber with that gap, a film's efficiency would be 29.0%. That is as uncertain as the absorption near the edge.", "The shift exceeds the gap that it corrects, so the strength of the absorption near the edge is uncertain. Where that absorption is strong, the index is uncertain too, even at long wavelengths. In a magnet one shift for all transitions is crude, and those within an ion's own shell, which colour many such crystals, are missing. If p, d or f levels of Ir and Te form a band edge, spin–orbit coupling mixes them, which can brighten a weak or forbidden transition, though not one that parity forbids, and can shrink the spread between polarisations.", "HSE06 can hold up moments and open a false gap in a compound of a 4d or 5d metal that is really a metal, as many ruthenates and molybdates are.", "The remaining notes are on the crystal's structure and ground state.", "Without a U, the gap in r²SCAN of a compound with moments on an open d shell can be several times too narrow.", "By the formula's charges, its Ir has four 5d electrons, and in an octahedron spin–orbit coupling usually leaves such an ion with no moment (J = 0). So the real crystal may well have no moments on Ir, and no order of them. In our tests K₂OsBr₆ and Ba₂YIrO₆ kept their moments even with the coupling, though both are really non-magnetic (Warzanowski et al., doi:10.1103/PhysRevB.108.125120, 2023; and Hammerath et al., arXiv:1707.06027, 2017).", "The two runs' gaps are 0.21 eV with the coupling and 0.19 eV without it. The gap with the coupling is given as it stands, so its difference from the ground state's own gap includes the change of PAW data.", "With spin–orbit coupling, Ir's spin density can point many ways within each atom, and r²SCAN has no unique form for that. The run with it takes the locally collinear form, which follows the spin's direction at each point. The gap and Ir's spin can depend strongly on that choice, and on the code. The projected form, which is the DFT code's default and takes only the spin along one axis, tends to give narrower gaps, and the multicollinear form wider ones. None is known to be the most accurate."]}, "run_times": {"this_property": ["HSE06 single point with band energies (36 atoms, 18 k-points, bands at 8 k-points, spin-polarised): 74 s on 32 vCPUs (Intel Xeon).", "r²SCAN single point with independent-particle optics (36 atoms, 72 k-points, 36-point k-mesh for the optics, 287 bands, k·p interpolation between the k-points, spin-polarised): 93 s on 16 vCPUs (AMD EPYC).", "r²SCAN single point with independent-particle optics (36 atoms, 72 k-points, 1 k-point for the optics, 62 empty bands, spin-polarised): 1.7 min on 16 vCPUs (Intel Xeon).", "Together these used 91 vCPU-minutes."]}}